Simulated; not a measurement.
{"material": "amorphous Ta₀.₇La₀.₃O₂.₂ on monolayer WSe₂", "family": "amorphous insulators on monolayer channels", "design": {"channel": "WSe2", "host": "Ta", "guest": "La", "share": 0.3, "nitrogen": 0}, "what": "one periodic stack of amorphous Ta₀.₇La₀.₃O₂.₂ and monolayer WSe₂, with two interfaces", "formula": "La11Ta25W12H8O83Se24", "method": "A stack is periodic, with one perfect trigonal prismatic sheet of 12 formula units between the two faces of a film of the insulator. The film was melted and quenched alone by the learned potential PET-MAD, with every mass set to 25 u, and four hydrogens on each face, which extra anions balance (two H₂O in an oxide). Restraints kept it within 21 Å, the anions apart, and each hydrogen on an anion near its face. That potential, with D3's dispersion, laid the sheet on the film and set the stack's height. Then r²SCAN+rVV10 relaxed its atoms for up to about eight steps at Γ, and r²SCAN at one other k-point lined up the sheet and the film's middle by the potentials at their atoms. The insulator's edges are medians over 6 cells of the glass alone, which PET-MAD quenched and r²SCAN relaxed. They are from PBE0 with 1/ε∞ of exact exchange, in one snapshot of PET-MAD's zero-point and 300 K vibrations. The sheet is cut from the 2H crystal, as r²SCAN+rVV10 relaxes that. Its edges are the free sheet's in HSE06, each moved as spin–orbit coupling moves r²SCAN's. The code is our DFT code, but for the crystal, the spin–orbit shifts and the glass's ε∞, which are VASP's.", "check_against_measurements": {"summary": "This method failed its check, against 20 barriers for holes by photoemission on MoS₂ and WS₂ of one or more layers. A change of insulator was 1.31 eV off (root mean square), where 0.5 was allowed and predicting no change gives 1.28. The values were 1.0 eV off, and the worst, one each of TiO₂ and ZnO, 2.5 eV. Three changes of channel on silica were 0.95 eV off, against 0.57. Six conduction edges by internal photoemission were from 0.4 eV too low to 1.4 eV too high. These figures are from before hydrogen was tethered to the anions in the melt. The channel's gap, which the barrier for electrons subtracts, is unchecked, as are the density, the permittivity and the bonds.", "properties": {}}, "caveats": ["The barriers rest on the dipoles of the film's faces, which the potential and the assumed amount of hydrogen set, and the standard errors leave that out. The potential feels no long-range field, and nothing keeps a film unpolarised. So a stack's barriers are for the film's middle, between faces whose own can differ by 2 eV. An insulator that is grown on a sheet may meet it quite differently, and its screening of the sheet's gap isn't included.", "A stack has a gap if r²SCAN gives it over 0.3 eV at its one k-point. The others are averaged in, and the mean is unsound if they are the majority.", "By our own rule, a cell is partly crystallised if its cations' strongest Bragg peak is over half a perfect crystal's. Glassy ones have 0.15 to 0.4 of it, and some lie between.", "The hybrid's gaps of these glasses can miss those of real films by about 2 eV either way. Silica's is 9.9 eV against a measured 8.9 (Afanas'ev and Stesmans, 2000).", "The quick quench leaves defects in some films, such as molecules of water, or silicon with under four anions."], "this_stack": {"electron_barrier_ev": 1.261, "hole_barrier_ev": 2.698, "r2scan_gap_at_one_k_point_ev": 2.251}, "mean_of_all_stacks": {"electron_barrier_ev": 1.087, "hole_barrier_ev": 2.877, "percent_with_a_gap": 100.0}, "partly_crystallised": false, "strongest_bragg_peak_of_the_cations": 0.239, "closest_pair_across_without_hydrogen": {"atoms": "Se–O", "angstrom": 2.98}, "hydrogens_on_no_anion": 0, "oxygens_with_two_or_more_hydrogens": 1, "quench_ps": 15.0, "structure_from_learned_potential": {"lattice_angstrom": [[11.424, 0.0, 0.0], [-5.712, 9.894, 0.0], [0.0, 0.0, 24.79]], "sites_fractional": [["W", 0.1696, 0.6642, 0.0636], ["Se", 0.8359, 0.3304, 0.9945], ["Se", 0.8337, 0.3295, 0.1281], ["W", 0.3365, 0.9968, 0.0633], ["Se", 0.0037, 0.664, 0.9959], ["Se", 0.0012, 0.6627, 0.1297], ["W", 0.1686, 0.1641, 0.0632], ["Se", 0.8353, 0.8291, 0.9962], ["Se", 0.837, 0.8317, 0.1301], ["W", 0.3355, 0.4959, 0.0649], ["Se", 0.0031, 0.1635, 0.9952], ["Se", 0.001, 0.1635, 0.1296], ["W", 0.5022, 0.8314, 0.064], ["Se", 0.1721, 0.4978, 0.9977], ["Se", 0.167, 0.4959, 0.1306], ["W", 0.5025, 0.3296, 0.0634], ["Se", 0.1699, 0.9975, 0.996], ["Se", 0.169, 0.9974, 0.1297], ["W", 0.6699, 0.6638, 0.064], ["Se", 0.3365, 0.3313, 0.9971], ["Se", 0.3354, 0.3285, 0.1311], ["W", 0.8356, 0.9969, 0.0625], ["Se", 0.5011, 0.6629, 0.9985], ["Se", 0.5033, 0.6645, 0.1312], ["W", 0.6681, 0.1626, 0.0619], ["Se", 0.3362, 0.83, 0.9964], ["Se", 0.3351, 0.8307, 0.131], ["W", 0.8355, 0.4969, 0.0621], ["Se", 0.5015, 0.163, 0.9958], ["Se", 0.5033, 0.1634, 0.1301], ["W", 0.0024, 0.83, 0.0628], ["Se", 0.6678, 0.4973, 0.9961], ["Se", 0.6699, 0.4964, 0.1302], ["W", 0.0018, 0.3296, 0.0624], ["Se", 0.6681, 0.9951, 0.9956], ["Se", 0.6704, 0.9988, 0.13], ["O", 0.338, 0.155, 0.4191], ["La", 0.4789, 0.34, 0.5917], ["O", 0.1099, 0.5736, 0.4117], ["O", 0.0776, 0.5934, 0.6413], ["O", 0.1161, 0.211, 0.3671], ["O", 0.1785, 0.7299, 0.7399], ["O", 0.8809, 0.0026, 0.4029], ["O", 0.7991, 0.574, 0.4604], ["O", 0.948, 0.3486, 0.235], ["O", 0.0871, 0.4716, 0.8822], ["Ta", 0.7346, 0.85, 0.4511], ["O", 0.8115, 0.086, 0.3194], ["La", 0.9513, 0.9638, 0.7663], ["O", 0.3026, 0.8586, 0.459], ["Ta", 0.9885, 0.3177, 0.5044], ["O", 0.1334, 0.0086, 0.7025], ["O", 0.0049, 0.4849, 0.5186], ["O", 0.059, 0.6355, 0.3141], ["O", 0.7236, 0.748, 0.3825], ["La", 0.8603, 0.4469, 0.5975], ["O", 0.3455, 0.7688, 0.355], ["O", 0.8036, 0.1947, 0.7715], ["O", 0.9742, 0.9961, 0.6062], ["Ta", 0.8222, 0.6997, 0.5313], ["Ta", 0.8922, 0.2447, 0.7044], ["O", 0.6521, 0.6749, 0.4849], ["O", 0.4581, 0.6036, 0.7647], ["O", 0.465, 0.9126, 0.5705], ["La", 0.5873, 0.5586, 0.3238], ["O", 0.4364, 0.5184, 0.6154], ["Ta", 0.5038, 0.1778, 0.4297], ["O", 0.3, 0.5807, 0.6769], ["O", 0.9553, 0.4377, 0.7359], ["O", 0.0537, 0.656, 0.8511], ["O", 0.5536, 0.062, 0.4734], ["O", 0.6477, 0.2196, 0.8485], ["O", 0.4027, 0.6914, 0.4602], ["O", 0.0812, 0.9312, 0.8339], ["O", 0.569, 0.1634, 0.5857], ["O", 0.4013, 0.6557, 0.8615], ["O", 0.1849, 0.4889, 0.7758], ["O", 0.7542, 0.4902, 0.7838], ["Ta", 0.2793, 0.1852, 0.7188], ["O", 0.0045, 0.1408, 0.4932], ["O", 0.8049, 0.2338, 0.5348], ["O", 0.6092, 0.7644, 0.291], ["O", 0.8883, 0.8695, 0.2991], ["Ta", 0.9407, 0.1942, 0.3719], ["O", 0.1625, 0.1778, 0.7758], ["Ta", 0.2214, 0.3579, 0.3092], ["O", 0.6021, 0.7782, 0.6701], ["O", 0.4839, 0.9839, 0.692], ["La", 0.0436, 0.8035, 0.6547], ["O", 0.4838, 0.043, 0.3768], ["O", 0.3216, 0.3556, 0.6894], ["O", 0.7289, 0.7333, 0.7821], ["O", 0.6198, 0.8908, 0.398], ["La", 0.5334, 0.0472, 0.784], ["Ta", 0.442, 0.8808, 0.4147], ["O", 0.6903, 0.5102, 0.5512], ["O", 0.2491, 0.547, 0.5696], ["O", 0.6305, 0.3547, 0.4033], ["La", 0.1046, 0.021, 0.4308], ["O", 0.4335, 0.449, 0.5052], ["O", 0.2472, 0.8799, 0.6108], ["Ta", 0.6383, 0.0565, 0.544], ["Ta", 0.1337, 0.5621, 0.7092], ["O", 0.604, 0.5316, 0.6979], ["Ta", 0.6018, 0.4696, 0.4683], ["O", 0.8491, 0.8204, 0.6898], ["Ta", 0.4834, 0.5964, 0.6872], ["O", 0.0782, 0.359, 0.6747], ["Ta", 0.2448, 0.4944, 0.8447], ["O", 0.8103, 0.5916, 0.3211], ["O", 0.3832, 0.3717, 0.2953], ["O", 0.0464, 0.8287, 0.3762], ["O", 0.692, 0.9441, 0.5008], ["O", 0.2483, 0.2698, 0.5901], ["O", 0.616, 0.899, 0.809], ["O", 0.3782, 0.1498, 0.653], ["O", 0.2634, 0.3525, 0.8645], ["O", 0.3122, 0.9238, 0.8228], ["La", 0.2816, 0.1555, 0.8526], ["O", 0.4995, 0.4924, 0.4102], ["Ta", 0.7812, 0.6188, 0.7342], ["O", 0.8447, 0.5811, 0.6694], ["Ta", 0.4248, 0.0156, 0.629], ["Ta", 0.0863, 0.1256, 0.5569], ["O", 0.0509, 0.292, 0.5748], ["O", 0.0119, 0.3666, 0.3387], ["O", 0.1754, 0.0527, 0.5224], ["La", 0.2267, 0.7246, 0.5379], ["O", 0.2317, 0.5179, 0.281], ["Ta", 0.19, 0.5991, 0.3444], ["O", 0.7238, 0.0105, 0.6016], ["Ta", 0.9746, 0.7587, 0.3107], ["La", 0.8592, 0.3917, 0.8244], ["O", 0.6511, 0.6992, 0.8846], ["Ta", 0.7476, 0.8899, 0.3313], ["Ta", 0.1287, 0.8034, 0.8071], ["O", 0.0843, 0.835, 0.2474], ["O", 0.4905, 0.2993, 0.8869], ["O", 0.1737, 0.3998, 0.4726], ["O", 0.871, 0.0652, 0.6932], ["Ta", 0.2284, 0.422, 0.6195], ["Ta", 0.7823, 0.9054, 0.6401], ["O", 0.2883, 0.4915, 0.3753], ["O", 0.8899, 0.2649, 0.4315], ["O", 0.9745, 0.7034, 0.5599], ["La", 0.8879, 0.4901, 0.3953], ["O", 0.3983, 0.1792, 0.7685], ["O", 0.7831, 0.2613, 0.6574], ["O", 0.1073, 0.2406, 0.2544], ["O", 0.8987, 0.8582, 0.4832], ["O", 0.5332, 0.2893, 0.4969], ["O", 0.7648, 0.7725, 0.5857], ["O", 0.9722, 0.7551, 0.7558], ["Ta", 0.5778, 0.7264, 0.8188], ["Ta", 0.3523, 0.5117, 0.4513], ["H", 0.0365, 0.2561, 0.2394], ["H", 0.0176, 0.4335, 0.2205], ["H", 0.961, 0.3617, 0.274], ["H", 0.0895, 0.9077, 0.2259], ["H", 0.5286, 0.3958, 0.8862], ["H", 0.6017, 0.6865, 0.9179], ["H", 0.5911, 0.2548, 0.8659], ["H", 0.0835, 0.56, 0.8776]]}, "structure_after_r2scan": {"lattice_angstrom": [[11.424, 0.0, 0.0], [-5.712, 9.894, 0.0], [0.0, 0.0, 24.79]], "sites_fractional": [["W", 0.158, 0.6161, 0.0618], ["Se", 0.8247, 0.2833, 0.9934], ["Se", 0.8212, 0.2805, 0.1282], ["W", 0.3254, 0.9493, 0.061], ["Se", 0.9914, 0.6155, 0.994], ["Se", 0.9906, 0.6157, 0.1291], ["W", 0.1576, 0.1171, 0.0609], ["Se", 0.826, 0.7821, 0.9944], ["Se", 0.8254, 0.7832, 0.1292], ["W", 0.3243, 0.4482, 0.062], ["Se", 0.9902, 0.1162, 0.9936], ["Se", 0.9903, 0.1149, 0.1285], ["W", 0.4905, 0.7827, 0.0618], ["Se", 0.1578, 0.4483, 0.9954], ["Se", 0.1576, 0.4488, 0.129], ["W", 0.4903, 0.282, 0.0608], ["Se", 0.1582, 0.9496, 0.9937], ["Se", 0.1588, 0.951, 0.1277], ["W", 0.6587, 0.6166, 0.0619], ["Se", 0.3243, 0.283, 0.9933], ["Se", 0.324, 0.2814, 0.1289], ["W", 0.8243, 0.9486, 0.0612], ["Se", 0.4907, 0.6153, 0.9951], ["Se", 0.4912, 0.6161, 0.1293], ["W", 0.6567, 0.1156, 0.0605], ["Se", 0.3244, 0.7816, 0.9937], ["Se", 0.3243, 0.7832, 0.1292], ["W", 0.8243, 0.4491, 0.0614], ["Se", 0.4905, 0.1157, 0.9931], ["Se", 0.4912, 0.116, 0.1284], ["W", 0.9913, 0.7822, 0.0615], ["Se", 0.6579, 0.4501, 0.9941], ["Se", 0.657, 0.4483, 0.1287], ["W", 0.9897, 0.282, 0.0617], ["Se", 0.6571, 0.9485, 0.9939], ["Se", 0.658, 0.9501, 0.1285], ["O", 0.333, 0.1615, 0.4176], ["La", 0.4601, 0.3293, 0.5843], ["O", 0.1045, 0.5807, 0.4168], ["O", 0.0916, 0.6006, 0.631], ["O", 0.1065, 0.2202, 0.3668], ["O", 0.179, 0.7483, 0.7326], ["O", 0.8757, 0.0138, 0.4044], ["O", 0.7928, 0.5827, 0.4603], ["O", 0.9615, 0.3973, 0.2323], ["O", 0.1431, 0.4996, 0.8777], ["Ta", 0.7315, 0.8574, 0.4517], ["O", 0.7994, 0.0913, 0.3191], ["La", 0.9544, 0.9809, 0.768], ["O", 0.2994, 0.8713, 0.4626], ["Ta", 0.9777, 0.3234, 0.503], ["O", 0.133, 0.029, 0.7023], ["O", 0.9997, 0.4916, 0.5202], ["O", 0.0525, 0.6466, 0.3215], ["O", 0.7155, 0.7552, 0.3839], ["La", 0.8583, 0.4545, 0.6014], ["O", 0.3408, 0.7856, 0.3591], ["O", 0.8551, 0.2189, 0.7722], ["O", 0.9714, 0.9958, 0.6059], ["Ta", 0.8162, 0.7038, 0.5324], ["Ta", 0.9079, 0.2552, 0.7006], ["O", 0.6457, 0.682, 0.4862], ["O", 0.4516, 0.6167, 0.7703], ["O", 0.4624, 0.9212, 0.5737], ["La", 0.5807, 0.5631, 0.325], ["O", 0.4365, 0.5184, 0.618], ["Ta", 0.4996, 0.1872, 0.4278], ["O", 0.3065, 0.5974, 0.6721], ["O", 0.9569, 0.4561, 0.7247], ["O", 0.0723, 0.673, 0.8469], ["O", 0.5485, 0.0724, 0.4744], ["O", 0.6971, 0.2464, 0.8472], ["O", 0.3991, 0.705, 0.4602], ["O", 0.0949, 0.947, 0.8333], ["O", 0.5634, 0.1716, 0.5862], ["O", 0.4259, 0.6888, 0.8628], ["O", 0.1797, 0.5073, 0.7708], ["O", 0.7812, 0.5088, 0.786], ["Ta", 0.2822, 0.2017, 0.7225], ["O", 0.9825, 0.1405, 0.4997], ["O", 0.7986, 0.2396, 0.5364], ["O", 0.6005, 0.7685, 0.2914], ["O", 0.8797, 0.8786, 0.3012], ["Ta", 0.9298, 0.2014, 0.3708], ["O", 0.1628, 0.1906, 0.7793], ["Ta", 0.2136, 0.3719, 0.3123], ["O", 0.5983, 0.7765, 0.6725], ["O", 0.4901, 0.0011, 0.695], ["La", 0.042, 0.8247, 0.6537], ["O", 0.4847, 0.0523, 0.3775], ["O", 0.342, 0.3839, 0.704], ["O", 0.7301, 0.7392, 0.784], ["O", 0.6158, 0.899, 0.3981], ["La", 0.5478, 0.0767, 0.7861], ["Ta", 0.4411, 0.8931, 0.4197], ["O", 0.6847, 0.5143, 0.5514], ["O", 0.27, 0.5568, 0.5536], ["O", 0.6209, 0.3683, 0.4013], ["La", 0.1, 0.0415, 0.4351], ["O", 0.4261, 0.4526, 0.5067], ["O", 0.2474, 0.8952, 0.6131], ["Ta", 0.6334, 0.0605, 0.5455], ["Ta", 0.1381, 0.5793, 0.7045], ["O", 0.6119, 0.5432, 0.7048], ["Ta", 0.596, 0.4794, 0.4672], ["O", 0.8482, 0.8311, 0.6922], ["Ta", 0.4798, 0.5883, 0.6917], ["O", 0.0901, 0.3723, 0.6721], ["Ta", 0.2931, 0.5265, 0.8304], ["O", 0.8061, 0.6034, 0.3248], ["O", 0.3736, 0.3813, 0.2985], ["O", 0.044, 0.8517, 0.3787], ["O", 0.676, 0.9449, 0.5002], ["O", 0.2357, 0.2785, 0.6046], ["O", 0.638, 0.9304, 0.8016], ["O", 0.3822, 0.1651, 0.6561], ["O", 0.3164, 0.3905, 0.8538], ["O", 0.3266, 0.9355, 0.8194], ["La", 0.2833, 0.168, 0.8566], ["O", 0.4878, 0.5046, 0.4131], ["Ta", 0.7929, 0.6327, 0.7375], ["O", 0.8536, 0.5987, 0.6702], ["Ta", 0.4254, 0.0275, 0.6324], ["Ta", 0.0786, 0.1422, 0.5627], ["O", 0.0557, 0.313, 0.573], ["O", 0.004, 0.3754, 0.3391], ["O", 0.1899, 0.0983, 0.5254], ["La", 0.2193, 0.7316, 0.5407], ["O", 0.2291, 0.5368, 0.2859], ["Ta", 0.189, 0.6152, 0.3495], ["O", 0.7215, 0.0142, 0.6009], ["Ta", 0.969, 0.7728, 0.3145], ["La", 0.9112, 0.4217, 0.821], ["O", 0.6834, 0.7681, 0.8867], ["Ta", 0.7352, 0.8961, 0.3321], ["Ta", 0.1421, 0.821, 0.8043], ["O", 0.0749, 0.834, 0.2503], ["O", 0.4998, 0.2759, 0.8863], ["O", 0.1586, 0.3907, 0.4691], ["O", 0.8734, 0.072, 0.6896], ["Ta", 0.2367, 0.4503, 0.6141], ["Ta", 0.7722, 0.904, 0.6421], ["O", 0.2806, 0.5039, 0.3795], ["O", 0.8785, 0.2717, 0.4309], ["O", 0.9729, 0.714, 0.5592], ["La", 0.8842, 0.4995, 0.3952], ["O", 0.3978, 0.1881, 0.7708], ["O", 0.7842, 0.2628, 0.658], ["O", 0.1037, 0.2672, 0.254], ["O", 0.8936, 0.8641, 0.4844], ["O", 0.5302, 0.2977, 0.4948], ["O", 0.759, 0.7749, 0.5875], ["O", 0.98, 0.7767, 0.7559], ["Ta", 0.5949, 0.7605, 0.82], ["Ta", 0.3404, 0.5207, 0.4572], ["H", 0.0405, 0.2916, 0.2375], ["H", 0.0452, 0.4814, 0.2272], ["H", 0.9578, 0.3884, 0.2716], ["H", 0.0958, 0.9115, 0.2282], ["H", 0.5401, 0.3728, 0.8838], ["H", 0.6232, 0.7413, 0.9174], ["H", 0.6347, 0.2663, 0.8681], ["H", 0.1395, 0.5836, 0.8807]]}, "definitions": "The barrier for holes is the channel's valence edge less the insulator's, and that for electrons is the insulator's conduction edge less the channel's. By our own rule, the glass's valence edge passes over one filled level for every 20 anions, which in oxides usually puts it 0.2 to 0.7 eV under the highest, and with nitrogen can put it further. Its conduction edge passes over up to as many empty levels that are spread over fewer than ten atoms.", "run_times": ["r²SCAN and HSE06 on the channel in our DFT code, 2 runs (3 to 12 atoms): 24 to 45 s each on 16 vCPUs (AMD EPYC, Intel Xeon).", "melt, quench and vibrations of the glass with PET-MAD, 6 runs (96 atoms): 793 to 2,011 s each on 4 vCPUs (AMD EPYC, Intel Xeon).", "r²SCAN relaxation of the glass in our DFT code, 6 runs (96 atoms): 142 to 574 s each on 16 vCPUs (AMD EPYC, Intel Xeon).", "levels of the glass in our DFT code, once with HSE06 and twice with dielectric-dependent PBE0, 6 runs (96 atoms): 222 to 411 s each on 16 vCPUs (AMD EPYC, Intel Xeon).", "melt and quench of the film with PET-MAD, 16 runs (127 atoms): 1,519 to 6,025 s each on 4 vCPUs (AMD EPYC).", "relaxation of the sheet on the film with PET-MAD and D3, 16 runs (163 atoms): 320 to 909 s each on 4 vCPUs (AMD EPYC).", "r²SCAN+rVV10 relaxation of the stack in our DFT code, 16 runs (163 atoms): 74 to 170 s each on 16 vCPUs (AMD EPYC, Intel Xeon)."]}